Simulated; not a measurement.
{"formula": "La2Pt4Ga3As", "space_group": "P-4m2", "property": "orbital make-up of the electronic states", "method": {"name": "r²SCAN, with Löwdin's projections of the states", "program": "our DFT code", "known_error": "In our tests on 61 crystals, our DFT code and VASP agreed within 0.05 eV on a centre and 1 point on a share nine times in ten, but another choice of orbitals often changes a share by 10 to 60% of itself, and typically moves a centre by 0.1 eV, or by 0.3 for an early metal's d and 0.7 for a metal's p."}, "notes": ["Our DFT code projects the states on free atoms' orbitals, made orthogonal by Löwdin's method, and our own script averages over energy, so counts and shares are approximate.", "A shell's centre is the mean energy of the middle 80% of its filled states, over all its element's atoms, and its marks are the means around their 10% and 90% points. Its count includes its share of the bonds, so a formally empty shell has one too.", "Energies are from the Fermi level, and states are counted down to −12 eV, or −17 for La 5d, Ga 4s, Ga 4p, As 4s and As 4p. A shell may have gaps between its marks, so its centre is a mean and needn't be a level. Weight in a distant band can pull a mark far out, and the centre too.", "Densities of states are of both spins, and are converged to about 5%, except beside narrow peaks and in dips. Those at the Fermi level are averaged over about 0.1 eV, so beside a steep edge they take in its tail.", "The rest of the states lies in shells that aren't named, such as most elements' outer s, or in no orbital, as between the atoms. Most metals' empty p shells aren't projected on, so their neighbours' counts and shares take in part of that weight.", "The d shell of La is wide enough to take in part of the neighbours' states, so its weight in the filled states and at the Fermi level can be too high.", "The f shell of La is empty in the free atom, so its count is mixed in from other states, and its weight in the filled states and at the Fermi level depends much on the projection.", "These states are calculated without spin–orbit coupling, which would split Pt 5d."], "values": {"filled_shells": {"La 5d": {"electrons_per_atom": 2.0, "centre_eV": -2.96, "lower_mark_eV": -7.5, "upper_mark_eV": -0.3}, "La 4f": {"electrons_per_atom": 0.2, "centre_eV": -2.16, "lower_mark_eV": -5.1, "upper_mark_eV": -0.3}, "Pt 5d": {"electrons_per_atom": 8.9, "centre_eV": -3.7, "lower_mark_eV": -5.5, "upper_mark_eV": -2.1}, "Ga 4s": {"electrons_per_atom": 1.2, "centre_eV": -6.94, "lower_mark_eV": -8.7, "upper_mark_eV": -1.6}, "Ga 4p": {"electrons_per_atom": 2.1, "centre_eV": -3.37, "lower_mark_eV": -6.4, "upper_mark_eV": -0.5}, "As 4s": {"electrons_per_atom": 1.6, "centre_eV": -11.86, "lower_mark_eV": -12.8, "upper_mark_eV": -4.3}, "As 4p": {"electrons_per_atom": 3.4, "centre_eV": -4.42, "lower_mark_eV": -7.2, "upper_mark_eV": -1.1}}, "states_at_the_fermi_level_per_eV_per_atom": 0.52, "mean_states_per_eV_per_atom_in_ranges_from_the_fermi_level": {"−1.5 to 0 eV": 0.48, "−0.3 to 0 eV": 0.55, "0 to 0.3 eV": 0.51, "0 to 1.5 eV": 0.47}, "shares_at_the_fermi_level_percent": {"La 5d": 29, "Ga 4p": 29, "Pt 5d": 24, "Ga 4s": 4, "As 4p": 4, "La 4f": 3, "As 4s": 1, "the rest": 7}, "states_at_the_fermi_level_per_eV_per_atom_of_its_element": {"La 5d": 0.75, "La 4f": 0.077, "Pt 5d": 0.31, "Ga 4s": 0.063, "Ga 4p": 0.5, "As 4s": 0.05, "As 4p": 0.18}}, "structure": {"cell": {"a": 4.438, "c": 9.96}, "sites": [["La", "2g", 0, 0.5, 0.2529], ["Pt", "1a", 0, 0, 0], ["Pt", "1b", 0.5, 0.5, 0], ["Pt", "2g", 0, 0.5, 0.6249], ["Ga", "1c", 0.5, 0.5, 0.5], ["Ga", "2g", 0, 0.5, 0.8759], ["As", "1d", 0, 0, 0.5]], "relaxed_in": "r²SCAN", "starting_structure": "a calculated one from the Alexandria database"}, "ground_state": {"method": "r²SCAN", "program": "our DFT code", "energy_above_hull_meV_per_atom": 55, "magnetic_order": "none"}, "notes_on_the_results": {"notes": ["Within 1.5 eV of the Fermi level the density of states, per eV and atom and averaged over about 0.1 eV, is highest (0.75) at −1.35 eV. It stays above half of that from −1.58 to −0.98 eV, which reaches beyond those 1.5 eV. Within 1.5 eV of the Fermi level it is lowest (0.28) at +1.35 eV."]}, "run_times": {"this_property": ["Our DFT code, r²SCAN single point with density of states (10 atoms, 256 k-points, 1,575-point k-mesh for the density of states): 30 s on 16 vCPUs (AMD EPYC)."]}}